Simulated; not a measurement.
{"formula": "VN", "space_group": "Fm-3m", "property": "relaxed structure and ground state", "method": {"name": "rVV10", "program": "VASP 6.6.1", "in_general": "The crystal is relaxed with density functional theory in VASP, a plane-wave PAW code, using rVV10, a nonlocal van der Waals functional, with spin. DFT starts from a learned potential's guess (PET-MAD or PET-OMat) where that lies near the starting structure, and from the starting structure too where the guess goes far. A few collinear magnetic orders are tried wherever a moment survives, and the relaxation keeps the starting symmetry unless such an order lowers it. All this is at 0 K, for perfectly ordered crystals, without zero-point energy, spin–orbit coupling or a Hubbard U. VASP gives the energies, forces and stresses, and our own optimiser moves the atoms and the cell, with the stress corrected for the finite cutoff.", "caveats": ["This functional's exchange is a GGA's, which makes a magnetic insulator's gap far too narrow, or closes it. In our test rev-vdW-DF2 gave NiCl₂ 1.0 eV, where HSE06 gave 4.2."]}, "notes": ["This functional's exchange is a GGA's, which makes a magnetic insulator's gap far too narrow, or closes it. In our test rev-vdW-DF2 gave NiCl₂ 1.0 eV, where HSE06 gave 4.2."], "structure": {"cell": {"a": 4.157}, "sites": [["V", "4a", 0, 0, 0], ["N", "4b", 0.5, 0.5, 0.5]], "relaxed_in": "rVV10", "starting_structure": "a measured one from the Crystallography Open Database", "before_relaxation": {"space_group": "Fm-3m", "cell": {"a": 4.133}, "sites": [["V", "4a", 0, 0, 0], ["N", "4b", 0.5, 0.5, 0.5]]}}, "values": {"volume_Å3_per_atom": 8.98, "density_g_per_cm3": 6.01, "formation_energy_eV_per_atom": -1.006, "band_gap_eV": 0.0, "magnetic_order": "antiferromagnetic", "net_spin_moment_μB_per_formula_unit": 0.0, "largest_atomic_spin_moment_μB": 0.46}, "measured": ["Measured at an unlisted temperature: a = 4.133 Å (Sharygin et al., Minerals, 2020; COD 1557477). The relaxed volume is 1.8% larger."], "notes_on_the_results": {"notes": ["Relaxed VN: space group Fm-3m, 2 atoms in the primitive cell, 8.98 Å³ per atom, 6.01 g/cm³", "Neighbours: V has 6 N at 2.08 Å and 12 V at 2.94 Å [VN₆ octahedron]. N has 6 V at 2.08 Å.", "Formation energy: −1.006 eV per atom, from bcc V (space group Im-3m) and N₂ molecules.", "Magnetism: antiferromagnetic, with no net moment. Spins are opposed in 2/3 of the V–V pairs at 2.94 Å and in none at 4.16 Å. The spins form alternating (100) layers, 2.1 Å apart. The pairs that N bridges at over 140° are V–N–V at 4.16 Å (180°), all parallel. The moments within atomic spheres, whose radii are about 0.4 of each atom's shortest bond and so grow with it, are V ±0.46 μB. DFT often gives a metal weak moments that the real one lacks, so these may not be real.", "This is the lowest state found from six collinear starts. On the structure relaxed from parallel spins, rougher runs with fewer k-points give the states these energies in meV per V, by the share of V–V pairs that are opposed: this order (2/3 at 2.93 Å and none at 4.15 Å), −3.5; 2/3 at 2.93 Å and 1/3 at 4.15 Å (0.3 μB on V), −1.2; no moments, 0. With each relaxed and with the full k-points, this state lies 5.4 meV per V below the state without moments.", "This order strains the crystal by up to 0.5%, which is averaged out in the structure above.", "Band gap (rVV10): none, so it is a metal. The density of states at the Fermi level, averaged over about 0.1 eV, is 0.88 per eV per atom."]}, "run_times": {"this_calculation": ["VASP, rVV10 single point, 9 runs (light settings): from 10 s (2 atoms, 14×14×14 k-mesh) to 1.9 min (8 atoms, 864 k-points, spin-polarised) on 16 vCPUs, summing to 5.4 min.", "The learned potential PET-OMat, finite-difference Hessian to precondition DFT's relaxation, 7 runs: from 8 s (2 atoms) to 12 s (4 atoms) on 4 vCPUs (AMD EPYC), summing to 64 s.", "VASP, rVV10 relaxation, 7 runs (3 steps): from 34 s (2 atoms, 14×14×14 k-mesh) to 5.7 min (4 atoms, 2,916 k-points, spin-polarised) on 16 vCPUs, summing to 15 min.", "VASP, rVV10 single point with band energies (4 atoms, 2,916 k-points, bands at 288 k-points, spin-polarised): 2.9 min on 16 vCPUs (AMD EPYC).", "Together these used 6.1 vCPU-hours."]}}